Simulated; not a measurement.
{"material": "TaSi₂ on AlN(0001)", "family": "contacts to nitride semiconductors", "design": {"semiconductor": "AlN", "face": "(0001)", "contact": "TaSi2"}, "name": "TaSi₂ on AlN(0001)", "semiconductor": "AlN", "semiconductor_face": "(0001)", "contact": "TaSi2", "contact_structure": "CrSi₂ type", "contact_space_group": "P6_222", "spin": "none, so any magnetic order is left out", "terminating_element": null, "segregated_element": null, "method": "Periodic cells of alternating semiconductor and contact, each with two interfaces and its own orientation of the contact, which takes the strain. The learned potential PET-MAD chose each cell's endings and arrangement. Our DFT code then relaxed all but the semiconductor's middle in r²SCAN (PAW, 480 eV). A barrier joins r²SCAN's Fermi level to the bulk's HSE06 band edges through the electrostatic potential in that middle, with spin–orbit coupling in the valence edge. It is the named face's, and the interface energy is the mean of that face's and the opposite one's. The interface energy is against the bulk semiconductor and the strained contact, whose strain energy is the learned potential's, at the chemical potentials given, and against the pure element for any added atoms. A relaxation has settled once its forces are under 0.12 eV/Å and the next step promises under 0.03 eV, or once they are under 0.35 eV/Å and two steps have gained under 0.03 eV.", "check_against_measurements": {"summary": "This method failed its comparison with measurements on such contacts. Against published electron barriers of 13 contacts on GaN and AlN, it was 1.16 eV off (root mean square), though studies of n-type and p-type layers differ by more than that among themselves. Within one study, the difference between two contacts was 1.00 eV off, which is worse than the 0.42 eV of predicting none. AlGaN₂, BN, most compounds and interface energies are unchecked. That comparison came before the search was made to favour stoichiometric faces, and a rerun of most of its cases was still worse than predicting none. The calculated gaps of GaN and AlN are 3.15 and 5.61 eV, against a measured 3.43 (Liu et al., MRS Proceedings) and 6.02 (Physical Review B 82, 075208, 2010). So these values are this method's, and aren't known to be a real contact's.", "properties": {}}, "notes": ["on this polar face the barrier is rough, as the potential's slope in the semiconductor's middle is followed in a straight line to the face", "every interface is clean and at 0 K; the search lets the outer 3 to 4 Å of each crystal mix, which for a reactive metal can take up most or all of the contact, as that may be only 11 Å thick", "the search is short and can miss the lowest arrangement, and the barriers have no image lowering or band bending", "the k-mesh is shifted to leave out the zone's centre, so states at a band's very edge aren't sampled; a negative barrier means that the Fermi level lies in the band, and its size is rough", "VASP supplied the band edges' small steps from the k-mesh to the true extrema, and the spin–orbit shift", "the search could add or remove outer atoms, so the element that meets the contact needn't be the one that usually ends this face"], "caution": "Some of these results are doubtful; see the notes after them.", "electron_barrier_eV": 2.5, "hole_barrier_eV": 3.11, "hse06_band_gap_eV": 5.61, "interface_energy_J_per_m2": 2.5, "values_are": "means over the cells", "cells_without_a_result": 0, "barrier_standard_error_eV": 0.21, "barrier_standard_error_is": "from these cells' scatter", "chemical_potentials_against_the_elements_eV": {"Al": -1.63, "N": -1.63, "Ta": -0.69, "Si": -0.35}, "cells": [{"contact_face": "(0001)", "contact_strains_percent": [-0.7, -0.7], "area_angstrom2": 58.5, "formula": "Al56N63Si52Ta26", "electron_barrier_eV": 2.71, "hole_barrier_eV": 2.89, "interface_energy_J_per_m2": 2.46, "rough_electron_barrier_at_the_opposite_face_eV": 1.64, "k_mesh": [4, 4, 1], "largest_force_eV_per_angstrom": 0.015, "relaxation_settled": true, "thickest_mixed_layer_angstrom": 0.0, "contact_atoms": 78, "contact_atoms_over_3.6_angstrom_from_the_semiconductors": 56, "structure_from_the_learned_potential": {"lattice_angstrom": [[-1.553, -8.069, 0.0], [6.212, -5.38, 0.0], [-2.454, 3.045, 40.486]], "species": ["Si", "Si", "Si", "Si", "Ta", "Ta", "Ta", "Si", "Si", "Ta", "Ta", "Si", "Si", "Si", "Si", "Si", "N", "N", "N", "N", "N", "N", "N", "Al", "Al", "Al", "Al", "Al", "Al", "Al", "N", "N", "N", "N", "N", "N", "N", "Al", "Al", "Al", "Al", "Al", "Al", "Al", "N", "N", "N", "N", "N", "N", "N", "Al", "Al", "Al", "Al", "Al", "Al", "Al", "N", "N", "N", "N", "N", "N", "N", "Al", "Al", "Al", "Al", "Al", "Al", "Al", "N", "N", "N", "N", "N", "N", "N", "Al", "Al", "Al", "Al", "Al", "Al", "Al", "N", "N", "N", "N", "N", "N", "N", "Al", "Al", "Al", "Al", "Al", "Al", "Al", "N", "N", "N", "N", "N", "N", "N", "Al", "Al", "Al", "Al", "Al", "Al", "Al", "N", "N", "N", "N", "N", "N", "N", "Al", "Al", "Al", "Al", "Al", "Al", "Al", "N", "N", "N", "N", "N", "N", "N", "Si", "Si", "Si", "Ta", "Ta", "Ta", "Si", "Si", "Si", "Si", "Ta", "Ta", "Si", "Si", "Si", "Si", "Ta", "Si", "Si", "Si", "Ta", "Ta", "Ta", "Si", "Si", "Si", "Si", "Si", "Si", "Ta", "Ta", "Ta", "Si", "Si", "Si", "Ta", "Ta", "Ta", "Si", "Si", "Si", "Si", "Si", "Si", "Si", "Si", "Si", "Ta", "Ta", "Ta", "Si", "Si", "Si", "Si", "Si", "Si", "Ta", "Ta", "Ta", "Si", "Si", "Si"], "cartesian_positions_angstrom": [[2.033, -6.824, -14.449], [1.36, -9.608, -14.427], [0.288, -2.482, -14.41], [4.561, -5.961, -14.323], [3.936, -8.702, -14.307], [2.512, -4.202, -14.266], [-0.607, -7.769, -14.246], [-0.256, -5.027, -14.246], [3.579, -11.455, -14.227], [1.662, -8.139, -12.314], [1.657, -2.358, -12.308], [2.749, -10.496, -12.186], [0.496, -5.781, -12.148], [4.513, -7.613, -12.053], [2.96, -5.67, -12.03], [-0.025, -0.431, -12.027], [0.014, -5.395, -10.402], [3.128, -10.766, -10.383], [4.652, -8.054, -10.262], [6.186, -5.377, -10.258], [1.549, -2.708, -10.26], [3.096, -5.358, -10.232], [1.571, -8.069, -10.164], [4.664, -11.648, -9.736], [-0.001, -3.6, -9.708], [3.112, -3.573, -9.672], [3.11, -8.974, -9.655], [0.012, -8.965, -9.65], [1.553, -6.293, -9.623], [4.645, -6.262, -9.6], [4.662, -11.651, -7.844], [-0.006, -3.602, -7.825], [3.12, -3.582, -7.799], [3.119, -8.981, -7.785], [-0.011, -8.969, -7.779], [1.547, -6.264, -7.764], [4.653, -6.275, -7.755], [1.549, -2.697, -7.179], [1.554, -8.076, -7.17], [-0.01, -5.379, -7.164], [3.116, -10.765, -7.164], [4.661, -13.44, -7.163], [4.664, -8.079, -7.16], [3.101, -5.37, -7.148], [3.109, -10.764, -5.286], [1.555, -8.073, -5.287], [-0.006, -5.38, -5.286], [4.663, -8.072, -5.283], [3.104, -5.377, -5.275], [1.551, -2.695, -5.294], [0.001, 0.006, -5.285], [3.104, -3.585, -4.667], [0.0, -8.968, -4.673], [4.658, -11.656, -4.662], [3.107, -8.968, -4.67], [1.55, -6.279, -4.67], [0.001, -3.588, -4.666], [4.66, -6.276, -4.669], [3.106, -3.586, -2.781], [0.0, -8.966, -2.781], [4.659, -11.656, -2.781], [3.106, -8.966, -2.781], [1.553, -6.276, -2.781], [0.0, -3.586, -2.781], [4.659, -6.276, -2.781], [3.106, -10.759, -2.193], [1.553, -8.069, -2.193], [0.0, -5.38, -2.193], [4.659, -8.069, -2.193], [3.106, -5.38, -2.193], [1.553, -2.69, -2.193], [0.0, 0.0, -2.193], [3.106, -10.759, -0.294], [1.553, -8.069, -0.294], [0.0, -5.38, -0.294], [4.659, -8.069, -0.294], [3.106, -5.38, -0.294], [1.553, -2.69, -0.294], [0.0, 0.0, -0.294], [3.106, -3.586, 0.294], [0.0, -8.966, 0.294], [4.659, -11.656, 0.294], [3.106, -8.966, 0.294], [1.553, -6.276, 0.294], [0.0, -3.586, 0.294], [4.659, -6.276, 0.294], [3.106, -3.586, 2.193], [0.0, -8.966, 2.193], [4.659, -11.656, 2.193], [3.106, -8.966, 2.193], [1.553, -6.276, 2.193], [0.0, -3.586, 2.193], [4.659, -6.276, 2.193], [3.106, -10.759, 2.781], [1.553, -8.069, 2.781], [0.0, -5.38, 2.781], [4.659, -8.069, 2.781], [3.106, -5.38, 2.781], [1.553, -2.69, 2.781], [0.0, 0.0, 2.781], [3.099, -10.759, 4.696], [1.552, -8.068, 4.691], [-0.004, -5.378, 4.684], [4.653, -8.081, 4.681], [3.112, -5.367, 4.677], [1.553, -2.692, 4.691], [0.01, -0.003, 4.695], [3.1, -3.582, 5.29], [0.01, -8.978, 5.278], [4.654, -11.651, 5.263], [3.1, -8.967, 5.274], [1.561, -6.263, 5.239], [-0.002, -3.585, 5.266], [4.657, -6.286, 5.234], [4.662, -6.305, 7.12], [1.58, -6.234, 7.133], [4.652, -11.653, 7.18], [-0.013, -3.59, 7.178], [3.082, -8.958, 7.203], [0.025, -8.984, 7.211], [3.099, -3.584, 7.223], [6.202, -5.4, 7.672], [0.01, -5.388, 7.709], [1.544, -8.0, 7.721], [3.163, -5.386, 7.73], [4.646, -8.078, 7.735], [3.102, -10.757, 7.782], [1.527, -2.714, 7.828], [6.115, -5.527, 9.529], [1.516, -7.575, 9.613], [0.151, -5.377, 9.63], [2.991, -10.653, 9.672], [3.369, -5.525, 9.678], [4.674, -8.104, 9.688], [1.3, -2.986, 9.754], [1.756, -5.922, 10.32], [-0.187, -3.753, 10.307], [4.825, -6.41, 10.341], [2.58, -8.915, 10.667], [-0.317, -7.485, 10.726], [3.159, -3.731, 10.992], [4.004, -11.176, 11.071], [1.578, -1.854, 11.076], [-0.542, -3.825, 12.739], [3.644, -7.492, 12.82], [1.588, -5.656, 12.986], [-0.028, -1.136, 13.009], [1.092, -8.336, 12.974], [4.158, -4.86, 13.016], [-0.939, -6.468, 13.079], [2.07, -2.939, 13.116], [3.095, -10.129, 13.172], [4.857, -6.963, 15.196], [0.258, -6.03, 15.218], [1.731, -10.531, 15.286], [0.749, -3.398, 15.186], [2.341, -7.891, 15.21], [3.884, -12.362, 15.199], [4.469, -9.701, 15.263], [-0.219, -8.804, 15.191], [2.885, -5.244, 15.194], [2.01, -9.239, 17.415], [5.116, -5.663, 17.394], [0.456, -4.756, 17.406], [4.657, -8.326, 17.422], [-0.001, -7.428, 17.399], [3.096, -3.859, 17.41], [1.086, -2.024, 17.388], [2.652, -6.517, 17.405], [4.194, -11.003, 17.402], [3.101, -10.126, 19.589], [-0.006, -1.157, 19.588], [1.547, -5.645, 19.59], [-0.529, -3.91, 19.601], [1.013, -8.392, 19.594], [4.13, -4.804, 19.599], [3.63, -7.371, 19.598], [-1.031, -6.476, 19.596], [2.072, -2.888, 19.596], [4.865, -6.944, 21.772], [0.203, -6.052, 21.773], [1.758, -10.519, 21.771], [0.77, -3.398, 21.796], [2.324, -7.887, 21.775], [3.879, -12.368, 21.8], [4.448, -9.716, 21.777], [-0.218, -8.822, 21.783], [2.887, -5.242, 21.767], [2.036, -9.262, 23.979], [5.13, -5.689, 23.988], [0.467, -4.779, 23.957], [4.634, -8.314, 23.965], [0.019, -7.45, 23.97], [3.12, -3.852, 23.926], [1.124, -2.019, 23.986], [2.63, -6.502, 23.95], [4.172, -10.976, 23.974]]}, "structure_relaxed_in_r2scan": {"lattice_angstrom": [[-1.553, -8.069, 0.0], [6.212, -5.38, 0.0], [-2.551, 3.043, 40.478]], "species": ["Si", "Si", "Si", "Si", "Ta", "Ta", "Ta", "Si", "Si", "Ta", "Ta", "Si", "Si", "Si", "Si", "Si", "N", "N", "N", "N", "N", "N", "N", "Al", "Al", "Al", "Al", "Al", "Al", "Al", "N", "N", "N", "N", "N", "N", "N", "Al", "Al", "Al", "Al", "Al", "Al", "Al", "N", "N", "N", "N", "N", "N", "N", "Al", "Al", "Al", "Al", "Al", "Al", "Al", "N", "N", "N", "N", "N", "N", "N", "Al", "Al", "Al", "Al", "Al", "Al", "Al", "N", "N", "N", "N", "N", "N", "N", "Al", "Al", "Al", "Al", "Al", "Al", "Al", "N", "N", "N", "N", "N", "N", "N", "Al", "Al", "Al", "Al", "Al", "Al", "Al", "N", "N", "N", "N", "N", "N", "N", "Al", "Al", "Al", "Al", "Al", "Al", "Al", "N", "N", "N", "N", "N", "N", "N", "Al", "Al", "Al", "Al", "Al", "Al", "Al", "N", "N", "N", "N", "N", "N", "N", "Si", "Si", "Si", "Ta", "Ta", "Ta", "Si", "Si", "Si", "Si", "Ta", "Ta", "Si", "Si", "Si", "Si", "Ta", "Si", "Si", "Si", "Ta", "Ta", "Ta", "Si", "Si", "Si", "Si", "Si", "Si", "Ta", "Ta", "Ta", "Si", "Si", "Si", "Ta", "Ta", "Ta", "Si", "Si", "Si", "Si", "Si", "Si", "Si", "Si", "Si", "Ta", "Ta", "Ta", "Si", "Si", "Si", "Si", "Si", "Si", "Ta", "Ta", "Ta", "Si", "Si", "Si"], "cartesian_positions_angstrom": [[2.103, -6.819, -14.393], [1.413, -9.58, -14.372], [0.374, -2.508, -14.379], [4.611, -5.981, -14.298], [3.998, -8.707, -14.257], [2.58, -4.191, -14.208], [-0.558, -7.768, -14.2], [-0.184, -5.046, -14.266], [3.644, -11.444, -14.201], [1.71, -8.102, -12.279], [1.669, -2.349, -12.274], [2.727, -10.515, -12.201], [0.457, -5.827, -12.146], [4.549, -7.566, -12.024], [2.931, -5.658, -12.011], [0.002, -0.434, -11.975], [-0.006, -5.4, -10.376], [3.118, -10.765, -10.362], [4.645, -8.041, -10.225], [6.19, -5.372, -10.2], [1.543, -2.712, -10.197], [3.085, -5.36, -10.19], [1.576, -8.073, -10.111], [4.654, -11.645, -9.73], [-0.012, -3.6, -9.711], [3.109, -3.571, -9.674], [3.114, -8.98, -9.655], [0.011, -8.971, -9.651], [1.542, -6.289, -9.63], [4.638, -6.256, -9.596], [4.659, -11.648, -7.812], [-0.009, -3.604, -7.796], [3.123, -3.578, -7.772], [3.121, -8.983, -7.758], [-0.011, -8.967, -7.75], [1.541, -6.261, -7.742], [4.65, -6.274, -7.727], [1.548, -2.696, -7.19], [1.554, -8.075, -7.185], [-0.013, -5.378, -7.164], [3.115, -10.763, -7.161], [4.661, -13.439, -7.17], [4.664, -8.079, -7.165], [3.097, -5.368, -7.156], [3.108, -10.763, -5.269], [1.556, -8.071, -5.28], [-0.008, -5.38, -5.271], [4.662, -8.071, -5.271], [3.102, -5.376, -5.266], [1.55, -2.695, -5.284], [-0.0, 0.008, -5.274], [3.103, -3.585, -4.676], [0.001, -8.968, -4.686], [4.658, -11.656, -4.669], [3.107, -8.966, -4.678], [1.55, -6.279, -4.68], [0.001, -3.587, -4.675], [4.659, -6.274, -4.68], [3.106, -3.586, -2.781], [0.0, -8.966, -2.781], [4.659, -11.656, -2.781], [3.106, -8.966, -2.781], [1.553, -6.276, -2.781], [0.0, -3.586, -2.781], [4.659, -6.276, -2.781], [3.106, -10.759, -2.193], [1.553, -8.069, -2.193], [0.0, -5.38, -2.193], [4.659, -8.069, -2.193], [3.106, -5.38, -2.193], [1.553, -2.69, -2.193], [0.0, 0.0, -2.193], [3.106, -10.759, -0.294], [1.553, -8.069, -0.294], [0.0, -5.38, -0.294], [4.659, -8.069, -0.294], [3.106, -5.38, -0.294], [1.553, -2.69, -0.294], [0.0, 0.0, -0.294], [3.106, -3.586, 0.294], [0.0, -8.966, 0.294], [4.659, -11.656, 0.294], [3.106, -8.966, 0.294], [1.553, -6.276, 0.294], [0.0, -3.586, 0.294], [4.659, -6.276, 0.294], [3.106, -3.586, 2.193], [0.0, -8.966, 2.193], [4.659, -11.656, 2.193], [3.106, -8.966, 2.193], [1.553, -6.276, 2.193], [0.0, -3.586, 2.193], [4.659, -6.276, 2.193], [3.106, -10.759, 2.781], [1.553, -8.069, 2.781], [0.0, -5.38, 2.781], [4.659, -8.069, 2.781], [3.106, -5.38, 2.781], [1.553, -2.69, 2.781], [0.0, 0.0, 2.781], [3.102, -10.756, 4.685], [1.555, -8.067, 4.68], [0.001, -5.376, 4.672], [4.656, -8.076, 4.669], [3.12, -5.366, 4.667], [1.557, -2.691, 4.683], [0.012, -0.004, 4.683], [3.105, -3.582, 5.301], [0.012, -8.975, 5.292], [4.659, -11.652, 5.267], [3.105, -8.963, 5.283], [1.568, -6.262, 5.245], [-0.001, -3.581, 5.273], [4.662, -6.284, 5.253], [4.672, -6.303, 7.131], [1.595, -6.234, 7.12], [4.662, -11.651, 7.164], [-0.013, -3.586, 7.163], [3.091, -8.952, 7.19], [0.026, -8.98, 7.21], [3.106, -3.582, 7.218], [6.206, -5.387, 7.717], [0.023, -5.389, 7.714], [1.553, -8.001, 7.735], [3.173, -5.384, 7.768], [4.651, -8.078, 7.778], [3.114, -10.75, 7.794], [1.527, -2.716, 7.844], [6.113, -5.505, 9.553], [1.536, -7.59, 9.61], [0.186, -5.385, 9.592], [3.052, -10.63, 9.666], [3.375, -5.516, 9.689], [4.672, -8.118, 9.712], [1.287, -2.992, 9.731], [1.773, -5.935, 10.327], [-0.188, -3.791, 10.314], [4.855, -6.414, 10.4], [2.588, -8.909, 10.707], [-0.253, -7.493, 10.744], [3.182, -3.691, 10.977], [4.043, -11.178, 11.042], [1.562, -1.868, 11.062], [-0.568, -3.868, 12.75], [3.614, -7.519, 12.886], [1.561, -5.702, 12.965], [-0.059, -1.203, 12.977], [1.08, -8.375, 12.952], [4.153, -4.888, 12.952], [-0.982, -6.51, 13.066], [2.041, -2.993, 13.095], [3.074, -10.192, 13.161], [4.824, -6.977, 15.189], [0.212, -6.042, 15.207], [1.693, -10.535, 15.272], [0.72, -3.422, 15.212], [2.29, -7.895, 15.226], [3.834, -12.381, 15.202], [4.439, -9.721, 15.252], [-0.267, -8.829, 15.183], [2.862, -5.271, 15.178], [1.969, -9.26, 17.416], [5.076, -5.681, 17.396], [0.418, -4.777, 17.414], [4.621, -8.344, 17.437], [-0.041, -7.449, 17.404], [3.061, -3.871, 17.418], [1.048, -2.044, 17.395], [2.608, -6.529, 17.403], [4.157, -11.008, 17.396], [3.069, -10.136, 19.599], [-0.044, -1.172, 19.597], [1.512, -5.654, 19.601], [-0.557, -3.928, 19.608], [0.982, -8.409, 19.594], [4.104, -4.817, 19.596], [3.588, -7.378, 19.6], [-1.07, -6.489, 19.598], [2.035, -2.902, 19.597], [4.83, -6.955, 21.793], [0.163, -6.071, 21.795], [1.729, -10.528, 21.79], [0.743, -3.421, 21.821], [2.285, -7.904, 21.787], [3.84, -12.379, 21.816], [4.414, -9.734, 21.794], [-0.252, -8.842, 21.803], [2.856, -5.264, 21.779], [1.999, -9.278, 23.99], [5.085, -5.698, 23.999], [0.424, -4.804, 23.991], [4.583, -8.329, 23.988], [-0.028, -7.467, 24.01], [3.065, -3.864, 23.948], [1.063, -2.03, 24.018], [2.584, -6.508, 23.966], [4.139, -10.993, 24.006]]}}, {"contact_face": "(0001)", "contact_strains_percent": [-0.7, -0.7], "area_angstrom2": 58.5, "formula": "Al63N69Si48Ta22", "electron_barrier_eV": 2.29, "hole_barrier_eV": 3.32, "interface_energy_J_per_m2": 2.54, "rough_electron_barrier_at_the_opposite_face_eV": 1.59, "k_mesh": [4, 4, 1], "largest_force_eV_per_angstrom": 0.106, "relaxation_settled": true, "thickest_mixed_layer_angstrom": 0.0, "contact_atoms": 70, "contact_atoms_over_3.6_angstrom_from_the_semiconductors": 48, "structure_from_the_learned_potential": {"lattice_angstrom": [[-1.553, 8.069, 0.0], [-6.212, -5.38, 0.0], [0.323, -0.467, 40.742]], "species": ["Si", "Si", "Si", "Si", "Si", "Si", "Ta", "Ta", "Ta", "Ta", "Si", "Si", "Si", "Si", "Si", "Si", "N", "N", "N", "N", "N", "N", "N", "Al", "Al", "Al", "Al", "Al", "Al", "Al", "N", "N", "N", "N", "N", "N", "N", "Al", "Al", "Al", "Al", "Al", "Al", "Al", "N", "N", "N", "N", "N", "N", "N", "Al", "Al", "Al", "Al", "Al", "Al", "Al", "N", "N", "N", "N", "N", "N", "N", "Al", "Al", "Al", "Al", "Al", "Al", "Al", "N", "N", "N", "N", "N", "N", "N", "Al", "Al", "Al", "Al", "Al", "Al", "Al", "N", "N", "N", "N", "N", "N", "N", "Al", "Al", "Al", "Al", "Al", "Al", "Al", "N", "N", "N", "N", "N", "N", "N", "Al", "Al", "Al", "Al", "Al", "Al", "Al", "N", "N", "N", "N", "N", "N", "N", "Al", "Al", "Al", "Al", "Al", "Al", "Al", "N", "N", "N", "N", "N", "N", "N", "Al", "Al", "Al", "Al", "Al", "Al", "Al", "N", "N", "N", "N", "N", "N", "Si", "Si", "Si", "Si", "Si", "Si", "Ta", "Ta", "Ta", "Ta", "Ta", "Ta", "Si", "Si", "Si", "Si", "Si", "Si", "Si", "Si", "Si", "Ta", "Ta", "Ta", "Si", "Si", "Si", "Ta", "Ta", "Ta", "Si", "Si", "Si", "Si", "Si", "Si", "Ta", "Ta", "Ta", "Si", "Si", "Si", "Si", "Si", "Si", "Si", "Si", "Si", "Ta", "Ta", "Ta", "Si", "Si", "Si"], "cartesian_positions_angstrom": [[-2.908, -2.302, -14.422], [-1.742, 4.994, -14.419], [-4.98, -4.037, -14.306], [-5.894, 1.35, -14.301], [-1.245, 2.118, -14.193], [-3.413, 0.574, -14.189], [-0.83, -0.478, -14.294], [-3.836, 3.168, -14.286], [-5.434, -1.344, -14.064], [-3.106, 5.368, -12.313], [-1.653, 3.239, -12.16], [-2.984, -0.56, -12.16], [-5.071, 3.101, -12.062], [-7.404, 2.26, -12.06], [-4.292, -2.668, -12.02], [-6.569, -0.024, -12.002], [-1.55, 2.681, -10.406], [-3.103, -0.004, -10.399], [-4.682, 2.714, -10.294], [-7.749, 2.661, -10.294], [-4.67, -2.655, -10.242], [-6.196, -0.032, -10.22], [-3.108, 5.371, -10.149], [-3.113, 1.792, -9.772], [-6.22, -3.596, -9.723], [-1.548, -0.909, -9.662], [-4.647, -0.883, -9.644], [-1.572, 4.473, -9.622], [-6.195, 1.778, -9.619], [-4.65, 4.498, -9.607], [-3.106, 1.79, -7.87], [-6.221, -3.587, -7.837], [-1.555, -0.879, -7.79], [-4.646, -0.888, -7.783], [-1.545, 4.465, -7.763], [-6.209, 1.787, -7.768], [-4.671, 4.475, -7.752], [-1.558, 2.673, -7.174], [-3.101, 0.012, -7.166], [-0.001, 0.008, -7.166], [-4.671, -2.691, -7.164], [-4.65, 2.681, -7.162], [-3.107, 5.384, -7.165], [-6.209, -0.008, -7.147], [-4.667, -2.69, -5.286], [-6.212, -0.003, -5.276], [-3.105, 0.005, -5.289], [-4.652, 2.684, -5.285], [0.002, 0.003, -5.288], [-1.557, 2.68, -5.294], [-3.106, 5.383, -5.284], [-6.214, -3.587, -4.665], [-1.556, 4.479, -4.67], [-4.658, -0.897, -4.666], [-6.211, 1.793, -4.668], [-1.552, -0.895, -4.669], [-3.106, 1.791, -4.661], [-4.66, 4.483, -4.672], [-6.212, -3.586, -2.781], [-1.553, 4.483, -2.781], [-4.659, -0.897, -2.781], [-6.212, 1.793, -2.781], [-1.553, -0.897, -2.781], [-3.106, 1.793, -2.781], [-4.659, 4.483, -2.781], [-4.659, -2.69, -2.193], [-6.212, 0.0, -2.193], [-3.106, 0.0, -2.193], [-4.659, 2.69, -2.193], [0.0, 0.0, -2.193], [-1.553, 2.69, -2.193], [-3.106, 5.38, -2.193], [-4.659, -2.69, -0.294], [-6.212, 0.0, -0.294], [-3.106, 0.0, -0.294], [-4.659, 2.69, -0.294], [0.0, 0.0, -0.294], [-1.553, 2.69, -0.294], [-3.106, 5.38, -0.294], [-6.212, -3.586, 0.294], [-1.553, 4.483, 0.294], [-4.659, -0.897, 0.294], [-6.212, 1.793, 0.294], [-1.553, -0.897, 0.294], [-3.106, 1.793, 0.294], [-4.659, 4.483, 0.294], [-6.212, -3.586, 2.193], [-1.553, 4.483, 2.193], [-4.659, -0.897, 2.193], [-6.212, 1.793, 2.193], [-1.553, -0.897, 2.193], [-3.106, 1.793, 2.193], [-4.659, 4.483, 2.193], [-4.659, -2.69, 2.781], [-6.212, 0.0, 2.781], [-3.106, 0.0, 2.781], [-4.659, 2.69, 2.781], [0.0, 0.0, 2.781], [-1.553, 2.69, 2.781], [-3.106, 5.38, 2.781], [-4.657, -2.691, 4.694], [-6.214, 0.005, 4.69], [-3.105, 0.0, 4.689], [-4.66, 2.688, 4.684], [-0.0, 0.001, 4.689], [-1.55, 2.689, 4.692], [-3.108, 5.378, 4.684], [-6.209, -3.588, 5.272], [-1.556, 4.486, 5.258], [-4.661, -0.894, 5.259], [-6.212, 1.8, 5.27], [-1.551, -0.9, 5.261], [-3.108, 1.796, 5.26], [-4.656, 4.476, 5.266], [-1.56, 4.49, 7.17], [-4.666, -0.886, 7.169], [-3.105, 1.799, 7.17], [-1.552, -0.909, 7.17], [-4.65, 4.466, 7.18], [-6.214, 1.808, 7.187], [-6.204, -3.586, 7.197], [-3.099, 0.004, 7.72], [-4.633, -2.68, 7.732], [-1.554, 2.698, 7.721], [-6.224, 0.015, 7.723], [-3.114, 5.374, 7.746], [-0.015, -0.006, 7.764], [-4.653, 2.678, 7.777], [-3.093, 0.006, 9.61], [-4.59, -2.652, 9.635], [-6.262, 0.027, 9.645], [-1.537, 2.718, 9.648], [-0.05, 0.0, 9.696], [-3.118, 5.352, 9.698], [-4.639, 2.642, 9.724], [-6.165, -3.539, 10.137], [-4.676, -0.83, 10.164], [-3.029, 1.757, 10.24], [-1.56, 4.488, 10.166], [-1.62, -0.93, 10.256], [-6.251, 1.806, 10.267], [-4.657, 4.443, 10.273], [-5.903, -3.385, 11.96], [-4.715, -0.317, 11.963], [-2.569, 1.514, 12.147], [-2.039, -1.178, 12.173], [-6.427, 2.005, 12.185], [-4.674, 4.149, 12.22], [-3.226, 0.01, 12.83], [-6.319, 3.654, 12.839], [-1.029, 1.83, 13.108], [-5.662, 0.702, 13.129], [-1.439, 4.442, 13.252], [-4.29, 5.571, 13.244], [-3.542, 2.854, 13.47], [-1.987, 7.049, 13.497], [-5.241, -1.841, 13.526], [-5.902, -4.117, 15.358], [-4.308, 0.468, 15.37], [-2.815, 4.959, 15.411], [-1.827, -0.412, 15.516], [-2.229, 2.162, 15.54], [-4.911, 3.189, 15.56], [-6.844, 1.272, 15.58], [-3.865, -2.299, 15.573], [-6.483, -1.281, 15.582], [-5.417, -0.435, 17.678], [-0.769, 0.449, 17.665], [-3.872, 4.06, 17.682], [-1.239, 3.11, 17.72], [-2.807, -1.356, 17.714], [-5.88, 2.223, 17.728], [-4.84, -3.197, 17.688], [-1.71, 5.786, 17.692], [-3.26, 1.301, 17.678], [-5.12, -1.812, 19.879], [-2.011, 7.157, 19.873], [-3.561, 2.674, 19.867], [-1.023, 1.724, 19.894], [-4.132, 5.324, 19.896], [-5.681, 0.83, 19.896], [-2.997, 0.031, 19.895], [-6.103, 3.618, 19.895], [-1.443, 4.51, 19.897], [-4.343, 0.434, 22.079], [-5.888, -4.057, 22.077], [-2.787, 4.913, 22.087], [-6.422, -1.303, 22.078], [-1.764, -0.405, 22.069], [-4.866, 3.188, 22.052], [-3.81, -2.318, 22.077], [-6.917, 1.26, 22.052], [-2.256, 2.164, 22.068], [-5.43, -0.473, 24.301], [-0.781, 0.434, 24.248], [-3.893, 4.012, 24.238], [-1.204, 3.089, 24.266], [-2.813, -1.335, 24.268], [-5.893, 2.222, 24.213], [-4.802, -3.149, 24.303], [-1.68, 5.812, 24.237], [-3.238, 1.327, 24.251]]}, "structure_relaxed_in_r2scan": {"lattice_angstrom": [[-1.553, 8.069, 0.0], [-6.212, -5.38, 0.0], [0.296, -0.46, 40.697]], "species": ["Si", "Si", "Si", "Si", "Si", "Si", "Ta", "Ta", "Ta", "Ta", "Si", "Si", "Si", "Si", "Si", "Si", "N", "N", "N", "N", "N", "N", "N", "Al", "Al", "Al", "Al", "Al", "Al", "Al", "N", "N", "N", "N", "N", "N", "N", "Al", "Al", "Al", "Al", "Al", "Al", "Al", "N", "N", "N", "N", "N", "N", "N", "Al", "Al", "Al", "Al", "Al", "Al", "Al", "N", "N", "N", "N", "N", "N", "N", "Al", "Al", "Al", "Al", "Al", "Al", "Al", "N", "N", "N", "N", "N", "N", "N", "Al", "Al", "Al", "Al", "Al", "Al", "Al", "N", "N", "N", "N", "N", "N", "N", "Al", "Al", "Al", "Al", "Al", "Al", "Al", "N", "N", "N", "N", "N", "N", "N", "Al", "Al", "Al", "Al", "Al", "Al", "Al", "N", "N", "N", "N", "N", "N", "N", "Al", "Al", "Al", "Al", "Al", "Al", "Al", "N", "N", "N", "N", "N", "N", "N", "Al", "Al", "Al", "Al", "Al", "Al", "Al", "N", "N", "N", "N", "N", "N", "Si", "Si", "Si", "Si", "Si", "Si", "Ta", "Ta", "Ta", "Ta", "Ta", "Ta", "Si", "Si", "Si", "Si", "Si", "Si", "Si", "Si", "Si", "Ta", "Ta", "Ta", "Si", "Si", "Si", "Ta", "Ta", "Ta", "Si", "Si", "Si", "Si", "Si", "Si", "Ta", "Ta", "Ta", "Si", "Si", "Si", "Si", "Si", "Si", "Si", "Si", "Si", "Ta", "Ta", "Ta", "Si", "Si", "Si"], "cartesian_positions_angstrom": [[-2.881, -2.313, -14.359], [-1.738, 5.009, -14.358], [-4.959, -4.024, -14.231], [-5.89, 1.348, -14.225], [-1.238, 2.129, -14.195], [-3.386, 0.564, -14.182], [-0.799, -0.453, -14.273], [-3.828, 3.152, -14.241], [-5.426, -1.34, -13.969], [-3.091, 5.383, -12.257], [-1.67, 3.234, -12.159], [-2.952, -0.546, -12.143], [-5.092, 3.126, -12.037], [-7.379, 2.227, -12.043], [-4.248, -2.652, -12.005], [-6.596, -0.036, -11.993], [-1.552, 2.671, -10.372], [-3.112, 0.008, -10.355], [-4.69, 2.724, -10.248], [-7.748, 2.655, -10.251], [-4.661, -2.656, -10.202], [-6.212, -0.034, -10.182], [-3.11, 5.37, -10.052], [-3.12, 1.803, -9.768], [-6.217, -3.6, -9.73], [-1.554, -0.902, -9.665], [-4.652, -0.879, -9.647], [-1.574, 4.461, -9.625], [-6.2, 1.776, -9.623], [-4.657, 4.5, -9.595], [-3.108, 1.794, -7.833], [-6.22, -3.585, -7.809], [-1.557, -0.872, -7.757], [-4.644, -0.885, -7.757], [-1.543, 4.46, -7.732], [-6.21, 1.785, -7.742], [-4.677, 4.476, -7.713], [-1.558, 2.672, -7.176], [-3.1, 0.016, -7.168], [-0.0, 0.01, -7.175], [-4.673, -2.687, -7.17], [-4.652, 2.682, -7.166], [-3.106, 5.386, -7.187], [-6.21, -0.01, -7.156], [-4.668, -2.687, -5.272], [-6.211, -0.002, -5.264], [-3.107, 0.006, -5.272], [-4.652, 2.683, -5.27], [0.003, 0.005, -5.275], [-1.557, 2.679, -5.277], [-3.105, 5.384, -5.277], [-6.214, -3.587, -4.675], [-1.557, 4.48, -4.684], [-4.659, -0.896, -4.677], [-6.211, 1.793, -4.68], [-1.551, -0.895, -4.683], [-3.106, 1.792, -4.67], [-4.659, 4.485, -4.688], [-6.212, -3.586, -2.781], [-1.553, 4.483, -2.781], [-4.659, -0.897, -2.781], [-6.212, 1.793, -2.781], [-1.553, -0.897, -2.781], [-3.106, 1.793, -2.781], [-4.659, 4.483, -2.781], [-4.659, -2.69, -2.193], [-6.212, 0.0, -2.193], [-3.106, 0.0, -2.193], [-4.659, 2.69, -2.193], [0.0, 0.0, -2.193], [-1.553, 2.69, -2.193], [-3.106, 5.38, -2.193], [-4.659, -2.69, -0.294], [-6.212, 0.0, -0.294], [-3.106, 0.0, -0.294], [-4.659, 2.69, -0.294], [0.0, 0.0, -0.294], [-1.553, 2.69, -0.294], [-3.106, 5.38, -0.294], [-6.212, -3.586, 0.294], [-1.553, 4.483, 0.294], [-4.659, -0.897, 0.294], [-6.212, 1.793, 0.294], [-1.553, -0.897, 0.294], [-3.106, 1.793, 0.294], [-4.659, 4.483, 0.294], [-6.212, -3.586, 2.193], [-1.553, 4.483, 2.193], [-4.659, -0.897, 2.193], [-6.212, 1.793, 2.193], [-1.553, -0.897, 2.193], [-3.106, 1.793, 2.193], [-4.659, 4.483, 2.193], [-4.659, -2.69, 2.781], [-6.212, 0.0, 2.781], [-3.106, 0.0, 2.781], [-4.659, 2.69, 2.781], [0.0, 0.0, 2.781], [-1.553, 2.69, 2.781], [-3.106, 5.38, 2.781], [-4.657, -2.692, 4.685], [-6.213, 0.004, 4.679], [-3.104, -0.001, 4.68], [-4.658, 2.686, 4.676], [0.001, 0.0, 4.682], [-1.548, 2.687, 4.679], [-3.108, 5.375, 4.674], [-6.21, -3.589, 5.283], [-1.555, 4.483, 5.265], [-4.662, -0.895, 5.268], [-6.21, 1.797, 5.279], [-1.55, -0.904, 5.269], [-3.104, 1.795, 5.269], [-4.656, 4.475, 5.276], [-1.559, 4.483, 7.156], [-4.668, -0.888, 7.164], [-3.099, 1.797, 7.165], [-1.549, -0.914, 7.164], [-4.65, 4.463, 7.176], [-6.212, 1.8, 7.183], [-6.206, -3.586, 7.193], [-3.098, 0.0, 7.734], [-4.632, -2.681, 7.754], [-1.554, 2.702, 7.76], [-6.233, 0.004, 7.756], [-3.105, 5.364, 7.774], [-0.012, -0.01, 7.781], [-4.649, 2.671, 7.795], [-3.089, -0.001, 9.604], [-4.592, -2.653, 9.642], [-6.271, 0.018, 9.65], [-1.538, 2.718, 9.662], [-0.042, -0.004, 9.691], [-3.115, 5.344, 9.686], [-4.632, 2.634, 9.72], [-6.169, -3.544, 10.169], [-4.677, -0.825, 10.197], [-3.02, 1.743, 10.278], [-1.568, 4.489, 10.304], [-1.614, -0.942, 10.266], [-6.242, 1.797, 10.289], [-4.649, 4.439, 10.29], [-5.915, -3.411, 11.97], [-4.716, -0.245, 11.955], [-2.52, 1.455, 12.162], [-2.067, -1.189, 12.144], [-6.376, 2.046, 12.184], [-4.674, 4.169, 12.209], [-3.238, -0.018, 12.874], [-6.315, 3.68, 12.876], [-1.041, 1.914, 13.133], [-5.684, 0.721, 13.157], [-1.45, 4.456, 13.111], [-4.229, 5.555, 13.226], [-3.564, 2.798, 13.411], [-1.96, 7.07, 13.407], [-5.222, -1.812, 13.505], [-5.9, -4.094, 15.327], [-4.325, 0.473, 15.364], [-2.804, 4.957, 15.382], [-1.801, -0.364, 15.448], [-2.244, 2.168, 15.488], [-4.919, 3.167, 15.514], [-6.867, 1.255, 15.512], [-3.85, -2.327, 15.513], [-6.497, -1.244, 15.531], [-5.414, -0.447, 17.648], [-0.774, 0.452, 17.644], [-3.872, 4.044, 17.657], [-1.255, 3.128, 17.693], [-2.798, -1.357, 17.655], [-5.896, 2.229, 17.696], [-4.849, -3.174, 17.65], [-1.724, 5.806, 17.665], [-3.266, 1.316, 17.66], [-5.129, -1.808, 19.85], [-2.023, 7.171, 19.858], [-3.57, 2.677, 19.856], [-1.034, 1.733, 19.87], [-4.149, 5.33, 19.863], [-5.694, 0.834, 19.866], [-3.005, 0.03, 19.863], [-6.112, 3.627, 19.864], [-1.448, 4.522, 19.872], [-4.355, 0.443, 22.059], [-5.894, -4.04, 22.062], [-2.798, 4.92, 22.071], [-6.421, -1.285, 22.067], [-1.774, -0.394, 22.058], [-4.883, 3.203, 22.05], [-3.828, -2.313, 22.068], [-6.92, 1.26, 22.048], [-2.27, 2.169, 22.061], [-5.427, -0.451, 24.312], [-0.788, 0.446, 24.233], [-3.904, 4.026, 24.249], [-1.235, 3.108, 24.261], [-2.802, -1.332, 24.268], [-5.903, 2.233, 24.221], [-4.818, -3.15, 24.306], [-1.684, 5.814, 24.242], [-3.251, 1.33, 24.243]]}}], "notes_on_the_results": {"known_limit": "This design's search didn't favour stoichiometric faces.", "notes": ["in cells 1 and 2 the two interfaces together hold much more N than the semiconductor's formula gives, as the search could add and remove atoms; a real contact with less N to draw on could have another barrier", "the chemical potentials given are in the middle of the range that the two crystals allow; the search could add or remove atoms at those, as if from a reservoir, and the interface energy includes what that gained; had the two crystals been their only source, with pure elements left over, the same cells would give about 4.0 J/m², or less if those elements reacted in turn"]}, "run_times": ["structure search with the learned potential PET-MAD, 3 runs (197 to 232 atoms): 772 to 1,686 s each on 16 vCPUs (AMD EPYC, Intel Xeon).", "r²SCAN relaxation in our DFT code, 2 runs (197 to 202 atoms): 180 to 213 s each on 16 vCPUs (AMD EPYC).", "r²SCAN single point in our DFT code (197 atoms): 459 s on 16 vCPUs (AMD EPYC).", "r²SCAN single point in our DFT code (202 atoms): 156 s on 16 vCPUs (AMD EPYC)."]}